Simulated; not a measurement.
{"defect": "interstitial H", "place": "7.6 Å from the electrode's outer plane at interface 1, in the monoclinic HfO₂", "stack": "monoclinic HfO₂(010) between Mo(110) electrodes", "series": ["Interstitial H, in a stack of monoclinic HfO₂(010) between Mo(110) electrodes, by its depth"], "model": "The clean cell has 243 atoms and an area of 107 Å², with sides of 10.6 and 10.2 Å. It repeats the electrode and the oxide with no vacuum, so it's a shorted capacitor with two interfaces, whose outer planes of metal are 21.0 Å apart. The electrode is 5 atomic planes of bcc Mo(110). It's strained by +2.5% and −1.0% in the plane, to fit the oxide, which has r²SCAN's lattice. The oxide has its exact formula, with no further oxygen for the electrode. From interface 1 to 2, its planes of 8 cations have 8, 16, 16, 16, 16, 16, 16 and 8 O atoms before, between and after them. The learned potential PET-MAD annealed its faces from 2200 K, with springs that kept the electrode whole and the layers from mixing. r²SCAN took the lowest of 3 such stacks, tried 14 local disturbances on it (none of the last round lowered it by over 0.06 eV), and relaxed its atoms and period. It is one model, and a real interface has many structures.", "method": "Plane-wave PAW DFT, with waves that fade out about a cutoff of 510 eV and end at 561, a shifted 2×2×1 k-mesh and 0.2 eV of Gaussian smearing, extrapolated to none. The meta-GGA r²SCAN and the screened hybrid HSE06 each relaxed all the atoms, and the meta-GGA LAK is a single point on r²SCAN's structures. Each functional's last run had a search for lower electronic states, and a free spin unless a note says otherwise. A hybrid gives the oxide the widest gap of these, and is the least suited to the metal. The learned potential PET-MAD relaxed 26 starts at this site. r²SCAN relaxed 3 of the resulting forms, and then the lowest with its ions moved as for a higher and a lower charge. HSE06 began from r²SCAN's lowest, from any near rival of another charge, and with those moves if a level lay near the Fermi level. Before r²SCAN's lowest form was chosen, another learned potential relaxed 64 distortions of the best so far, which gave no new form to try. The lattice is the clean stack's. Every formation energy includes r²SCAN's step to a 4×4×1 mesh, which is +0.01 eV. The oxide's band edges are its bulk's in the same functional, lined up by the potential at its inner atoms. The cell is neutral, so any charge on the defect comes from the electrodes, whose Fermi level sets it. Every value is for this cell's 9.4 × 10¹³ defects per cm², with no correction to a lone defect. Inside the oxide that density favours smaller charges, lowers a positive defect's levels and raises a negative one's. No value has vibrations or temperature.", "known_errors": "Against 10 measured barriers for electrons, in stacks with stoichiometric interfaces, HSE06 was 1.34 eV off on average (42% of their size), mostly too low. That failed our check, as it did no better between like cases than predicting no change. Against 8 measured barriers for electrons, in stacks with oxidised interfaces, HSE06 was 0.80 eV off on average (25% of their size), mostly too low. That failed our check, as it did no better between like cases than predicting no change. A defect's shift of the barrier had the measured sign in 9 of 9 cases in HSE06, as a median over sites, though 7 of those medians were under 0.1 eV. No formation energy or size of a shift was checked. Where this model's barriers differ from a real gate's, a defect inside the oxide can take another charge there, and its energy differs by about its charge times that. In r²SCAN, doubling the cell's area (at one k-point) lowered the formation energies of charged defects inside the oxide by 0.07 to 0.21 eV in HfO₂ (four cases, averaging 3.5% of their mean size) and by 0.4 to 0.5 eV in SiO₂ (three, 23%). It moved two in amorphous Al₂O₃ by −0.1 and +0.7 eV, the second of which had rebuilt the small cell's glass, and two at an interface by up to 0.06 eV. A harder search, from other random starts, agreed within 0.02 eV in 22 of 23 sampled cases, and lowered one O vacancy in a glass by 1.4 eV (23%). Both used only PET-MAD. Further starts from another learned potential lowered 5 of 50 cases by over 0.1 eV, by a median of 0.4 eV (19%) and up to 4.8, and the method says whether this case had those. No search annealed, so a lower form can still be missed, above all in a glass.", "notes": ["Only places within 3 to 4 Å of one void were tried."], "conventions": "A formation energy exchanges atoms with H₂ molecules. Edges and peaks count from the Fermi level, and the near atoms' places from the defect, with z rising through the oxide from interface 1 to 2. The barrier runs from the Fermi level to the oxide's conduction edge, and HSE06's is for its own relaxed stack. The bands' shift fades towards a far electrode because the two are shorted. A peak is one in the density of Kohn–Sham states on the oxide's atoms near the defect, between −5 and +2.8 eV, and isn't a charge transition level. An orbital of both spins that lay wholly on those atoms would count as two states. The defect's charge state counts from the clean site, and is inferred from the count of electrons, the spin and the electrode's gain of Bader electrons, where those agree. Other charge states are given if they were found within 0.7 eV in r²SCAN, or 0.35 in HSE06. The electrode's gain is a tenth to four fifths of the charge, since the oxide's polarisation offsets part of it, and its outer layer can take part.", "formation_energy_eV": {"HSE06": 1.25, "LAK": 1.34, "r²SCAN": 1.21}, "inferred_charge_state": {"HSE06": "−1", "LAK": "−1", "r²SCAN": "−1"}, "other_charge_states_found_eV_higher": {"HSE06": {"+1": 0.23}, "LAK": {"+1": 0.26}, "r²SCAN": {"+1": 0.34}}, "electron_barrier_of_the_clean_interface_eV": {"HSE06": 1.46, "LAK": 1.26, "r²SCAN": 1.12}, "agreement_of_the_functionals": {"formation_energy": "the same sign in all, with a spread of 0.13 eV, or 10% of its mean size"}, "relaxed_structure": {"HSE06": {"bonds_angstrom": {"H244": {"Hf133": 1.95, "Hf112": 1.99}}, "largest_move_of_a_host_atom_angstrom": {"within 5 Å": 0.38, "beyond": 0.09}, "near_atoms_angstrom": {"H244": [0.0, 0.0, 0.0], "Hf133": [-1.93, 0.24, 0.08], "Hf112": [0.55, 0.15, -1.91], "O128": [1.75, -0.97, -0.71], "O144": [-0.78, 1.19, 1.66], "O126": [-0.72, 1.79, -1.03], "O117": [-1.32, -0.74, -1.67], "Hf138": [0.64, 2.45, 0.54], "O152": [0.66, -1.5, 2.05], "O122": [1.99, 1.58, -0.96], "O141": [-1.96, -1.53, 1.13], "O148": [1.9, 1.08, 1.67], "Hf136": [1.57, -2.56, 0.55], "Hf160": [0.62, 0.24, 3.14], "Hf132": [3.28, 0.21, 0.1], "O124": [0.25, -3.39, -0.92], "O104": [0.66, -1.55, -3.11]}}, "r²SCAN": {"bonds_angstrom": {"H244": {"Hf133": 1.93, "Hf112": 1.99}}, "largest_move_of_a_host_atom_angstrom": {"within 5 Å": 0.39, "beyond": 0.07}}}, "other_minima_without_the_electronic_search": {"HSE06": [{"eV_higher": 0.23, "bonded_to": "one O"}], "r²SCAN": [{"eV_higher": 0.34, "bonded_to": "one O"}, {"eV_higher": 0.5, "bonded_to": "one O"}]}, "electrons": {"HSE06": {"oxide_edges_nearest_the_defect_in_the_clean_stack_eV": {"valence": -4.21, "conduction": 1.47}, "those_edges_as_the_layer_of_defects_shifts_them_eV": {"valence": -3.98, "conduction": 1.7}, "peaks_that_it_adds_in_that_gap": [{"eV": -2.77, "state": "filled", "states_on_the_near_atoms": 1.8, "mostly_on": ["H244", "O128", "O126"]}], "bader_electrons_gained_by_the_electrode": -0.26, "bader_charges": {"H244": -0.52, "Hf133": 2.7, "Hf112": 2.69}, "their_changes_from_the_clean_stack": {"Hf133": -0.08, "Hf112": -0.07}, "spin_on_the_near_atoms_muB": 0.0, "shift_of_the_oxide's_bands_eV_by_distance_from_that_interface": {"4 Å": 0.14, "8 Å": 0.23, "11 Å": 0.19, "14 Å": 0.12, "17 Å": 0.05}}, "LAK": {"oxide_edges_nearest_the_defect_in_the_clean_stack_eV": {"valence": -3.54, "conduction": 1.27}, "those_edges_as_the_layer_of_defects_shifts_them_eV": {"valence": -3.3, "conduction": 1.5}, "peaks_that_it_adds_in_that_gap": [{"eV": -2.3, "state": "filled", "states_on_the_near_atoms": 1.7, "mostly_on": ["H244", "O128", "O126"]}], "bader_electrons_gained_by_the_electrode": -0.26, "bader_charges": {"H244": -0.56, "Hf133": 2.71, "Hf112": 2.71}, "their_changes_from_the_clean_stack": {"Hf133": -0.07, "Hf112": -0.06}, "spin_on_the_near_atoms_muB": 0.0, "shift_of_the_oxide's_bands_eV_by_distance_from_that_interface": {"4 Å": 0.14, "8 Å": 0.23, "11 Å": 0.19, "14 Å": 0.13, "17 Å": 0.06}}, "r²SCAN": {"oxide_edges_nearest_the_defect_in_the_clean_stack_eV": {"valence": -3.46, "conduction": 1.12}, "those_edges_as_the_layer_of_defects_shifts_them_eV": {"valence": -3.24, "conduction": 1.35}, "peaks_that_it_adds_in_that_gap": [{"eV": -2.21, "state": "filled", "states_on_the_near_atoms": 1.7, "mostly_on": ["H244", "O128", "O126"]}], "bader_electrons_gained_by_the_electrode": -0.23, "bader_charges": {"H244": -0.52, "Hf133": 2.65, "Hf112": 2.65}, "their_changes_from_the_clean_stack": {"Hf133": -0.08, "Hf112": -0.07}, "spin_on_the_near_atoms_muB": 0.0, "shift_of_the_oxide's_bands_eV_by_distance_from_that_interface": {"4 Å": 0.13, "8 Å": 0.22, "11 Å": 0.19, "14 Å": 0.12, "17 Å": 0.06}}}, "run_times": ["search of the defect's forms with the learned potential PET-MAD (244 atoms): 250 s on 16 vCPUs (AMD EPYC).", "relaxation with r²SCAN (243 atoms): 127 s on 16 vCPUs (AMD EPYC).", "single point with r²SCAN, 5 runs (243 to 244 atoms): 264 to 1,795 s each on 32 vCPUs (AMD EPYC, AMD EPYC 9755, Intel Xeon).", "relaxation with r²SCAN, 5 runs (244 atoms): 412 to 1,001 s each on 32 vCPUs (AMD EPYC, Intel Xeon).", "relaxations with a learned potential, and not DFT (244 atoms): 10 s on one shared H100.", "single point with HSE06, 2 runs (243 atoms): 216 to 222 s each on one H200.", "relaxation with HSE06 (243 atoms): 44 s on one H100.", "relaxation with HSE06, 2 runs (244 atoms): 1,349 to 2,056 s each on 60 vCPUs (AMD EPYC).", "run in the DFT code that needed a larger machine, 2 runs (244 atoms): 3,602 to 8,035 s each on 60 vCPUs (AMD EPYC, Intel Xeon).", "single point with HSE06, 2 runs (244 atoms): 272 to 273 s each on one H100.", "single point with LAK, 3 runs (243 to 244 atoms): 887 to 3,865 s each on 32 vCPUs (AMD EPYC, AMD EPYC 9755)."]}